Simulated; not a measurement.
{"material": "Cr on AlN(000-1)", "family": "contacts to nitride semiconductors", "design": {"semiconductor": "AlN", "face": "(000-1)", "contact": "Cr"}, "name": "Cr on AlN(000-1)", "semiconductor": "AlN", "semiconductor_face": "(000-1)", "contact": "Cr", "contact_structure": "bcc", "contact_space_group": "Im-3m", "spin": "none, so any magnetic order is left out", "terminating_element": null, "segregated_element": null, "method": "Periodic cells of alternating semiconductor and contact, each with two interfaces and its own orientation of the contact, which takes the strain. The learned potential PET-MAD chose each cell's endings and arrangement. Our DFT code then relaxed all but the semiconductor's middle in r²SCAN (PAW, 480 eV). A barrier joins r²SCAN's Fermi level to the bulk's HSE06 band edges through the electrostatic potential in that middle, with spin–orbit coupling in the valence edge. It is the named face's, and the interface energy is the mean of that face's and the opposite one's. The interface energy is against the bulk semiconductor and the strained contact, whose strain energy is the learned potential's, at the chemical potentials given, which are in the middle of any range that is left free, and against the pure element for any added atoms. That with no reservoir has each cell at the potentials that favour it least, of those that the two crystals allow. A relaxation has settled once its forces are under 0.12 eV/Å and the next step promises under 0.03 eV, or once they are under 0.35 eV/Å and two steps have gained under 0.03 eV.", "check_against_measurements": {"summary": "This method failed its comparison with measurements on such contacts. Against published electron barriers of 13 contacts on GaN and AlN, it was 1.16 eV off (root mean square), though studies of n-type and p-type layers differ by more than that among themselves. Within one study, the difference between two contacts was 1.00 eV off, which is worse than the 0.42 eV of predicting none. AlGaN₂, BN, most compounds and interface energies are unchecked. That comparison came before the search was made to favour stoichiometric faces, and a rerun of most of its cases was still worse than predicting none. The calculated gaps of GaN and AlN are 3.15 and 5.61 eV, against a measured 3.43 (Liu et al., MRS Proceedings) and 6.02 (Physical Review B 82, 075208, 2010). So these values are this method's, and aren't known to be a real contact's.", "properties": {}}, "notes": ["on this polar face the barrier is rough, as the potential's slope in the semiconductor's middle is followed in a straight line to the face", "every interface is clean and at 0 K; the search lets the outer 3 to 4 Å of each crystal mix, which for a reactive metal can take up most or all of the contact, as that may be only 11 Å thick", "the search is short and can miss the lowest arrangement, and the barriers have no image lowering or band bending", "the k-mesh is shifted to leave out the zone's centre, so states at a band's very edge aren't sampled; a negative barrier means that the Fermi level lies in the band, and its size is rough", "VASP supplied the band edges' small steps from the k-mesh to the true extrema, and the spin–orbit shift", "in choosing the cells, any more or less N than a stoichiometric face has was priced at whichever end of the semiconductor's range of chemical potentials favours it least", "the search could add or remove outer atoms, so the element that meets the contact needn't be the one that usually ends this face"], "electron_barrier_eV": 2.12, "hole_barrier_eV": 3.49, "hse06_band_gap_eV": 5.61, "interface_energy_J_per_m2": 3.44, "interface_energy_with_no_reservoir_J_per_m2": 3.44, "values_are": "means over the cells", "cells_without_a_result": 0, "barrier_standard_error_eV": 0.16, "barrier_standard_error_is": "from the 0.27 eV by which such a contact's cells usually scatter", "chemical_potentials_against_the_elements_eV": {"Al": -1.63, "N": -1.63, "Cr": 0.0}, "cells": [{"contact_face": "(110)", "contact_strains_percent": [1.9, -3.5], "area_angstrom2": 66.8, "formula": "Al72Cr84N72", "electron_barrier_eV": 2.03, "hole_barrier_eV": 3.58, "interface_energy_J_per_m2": 3.37, "rough_electron_barrier_at_the_opposite_face_eV": 3.2, "k_mesh": [4, 4, 1], "largest_force_eV_per_angstrom": 0.167, "relaxation_settled": true, "thickest_mixed_layer_angstrom": 0.0, "contact_atoms": 84, "contact_atoms_over_3.6_angstrom_from_the_semiconductors": 60, "structure_from_the_learned_potential": {"lattice_angstrom": [[-3.106, 5.38, 0.0], [-7.765, -8.069, 0.0], [3.18, -0.946, 36.935]], "species": ["Cr", "Cr", "Cr", "Cr", "Cr", "Cr", "Cr", "Cr", "Cr", "Cr", "Cr", "Cr", "Cr", "Cr", "Cr", "Cr", "Cr", "Cr", "Cr", "Cr", "Cr", "Cr", "Cr", "Cr", "Al", "Al", "Al", "Al", "Al", "Al", "Al", "Al", "N", "N", "N", "N", "N", "N", "N", "N", "Al", "Al", "Al", "Al", "Al", "Al", "Al", "Al", "N", "N", "N", "N", "N", "N", "N", "N", "Al", "Al", "Al", "Al", "Al", "Al", "Al", "Al", "N", "N", "N", "N", "N", "N", "N", "N", "Al", "Al", "Al", "Al", "Al", "Al", "Al", "Al", "N", "N", "N", "N", "N", "N", "N", "N", "Al", "Al", "Al", "Al", "Al", "Al", "Al", "Al", "N", "N", "N", "N", "N", "N", "N", "N", "Al", "Al", "Al", "Al", "Al", "Al", "Al", "Al", "N", "N", "N", "N", "N", "N", "N", "N", "Al", "Al", "Al", "Al", "Al", "Al", "Al", "Al", "N", "N", "N", "N", "N", "N", "N", "N", "Al", "Al", "Al", "Al", "Al", "Al", "Al", "Al", "N", "N", "N", "N", "N", "N", "N", "N", "Al", "Al", "Al", "Al", "Al", "Al", "Al", "Al", "N", "N", "N", "N", "N", "N", "N", "N", "Cr", "Cr", "Cr", "Cr", "Cr", "Cr", "Cr", "Cr", "Cr", "Cr", "Cr", "Cr", "Cr", "Cr", "Cr", "Cr", "Cr", "Cr", "Cr", "Cr", "Cr", "Cr", "Cr", "Cr", "Cr", "Cr", "Cr", "Cr", "Cr", "Cr", "Cr", "Cr", "Cr", "Cr", "Cr", "Cr", "Cr", "Cr", "Cr", "Cr", "Cr", "Cr", "Cr", "Cr", "Cr", "Cr", "Cr", "Cr", "Cr", "Cr", "Cr", "Cr", "Cr", "Cr", "Cr", "Cr", "Cr", "Cr", "Cr", "Cr"], "cartesian_positions_angstrom": [[-5.16, 1.151, -14.835], [-4.759, -1.35, -14.817], [-2.805, 0.673, -14.789], [-2.432, -1.785, -14.804], [-7.117, -0.88, -14.767], [-4.411, -3.765, -14.777], [-3.195, 3.133, -14.745], [-0.491, 0.231, -14.728], [-8.642, -5.368, -14.704], [-6.355, -5.776, -14.7], [-6.707, -3.358, -14.71], [-9.03, -2.928, -14.686], [-6.106, 0.136, -12.975], [-3.865, -0.361, -12.889], [-4.202, 2.109, -12.86], [-8.078, -1.852, -12.817], [-1.498, -0.843, -12.798], [-3.383, -2.794, -12.782], [-1.881, 1.61, -12.734], [-10.037, -3.952, -12.737], [-7.275, -6.808, -12.748], [-5.775, -2.295, -12.722], [-5.253, -4.73, -12.71], [-7.708, -4.347, -12.578], [-6.191, -0.012, -10.34], [-0.037, 0.006, -10.296], [-6.219, -5.433, -10.293], [-9.324, -5.34, -10.289], [-7.752, -2.703, -10.28], [-3.101, 0.025, -10.29], [-4.636, -2.727, -10.271], [-4.66, 2.726, -10.274], [-4.661, -4.528, -9.685], [-7.749, -4.492, -9.684], [-6.193, -1.808, -9.685], [-9.324, -1.824, -9.668], [-1.568, 0.93, -9.663], [-4.662, 0.913, -9.669], [-3.115, -1.782, -9.657], [-3.108, 3.612, -9.643], [-4.655, -4.5, -7.76], [-6.202, -1.796, -7.76], [-4.661, 0.9, -7.757], [-7.761, -4.484, -7.748], [-9.323, -1.8, -7.748], [-1.561, 0.909, -7.741], [-3.106, -1.79, -7.743], [-3.109, 3.598, -7.736], [-7.761, -2.691, -7.186], [-4.657, -2.703, -7.184], [-6.212, -5.385, -7.18], [-6.208, -0.008, -7.18], [-9.316, -5.368, -7.172], [-3.109, 0.004, -7.172], [-4.66, 2.692, -7.171], [-0.008, 0.01, -7.168], [-7.762, -2.69, -5.27], [-6.209, -0.002, -5.27], [-4.659, 2.69, -5.265], [-6.21, -5.381, -5.268], [-4.658, -2.694, -5.271], [-3.107, 0.002, -5.265], [-9.317, -5.376, -5.263], [-0.002, 0.003, -5.262], [-9.316, -1.795, -4.686], [-4.658, -4.486, -4.687], [-3.108, -1.794, -4.686], [-7.763, -4.483, -4.686], [-6.21, -1.796, -4.688], [-4.66, 0.896, -4.683], [-3.107, 3.588, -4.684], [-1.555, 0.9, -4.683], [-9.318, -1.793, -2.781], [-4.659, -4.483, -2.781], [-3.106, -1.793, -2.781], [-7.765, -4.483, -2.781], [-6.212, -1.793, -2.781], [-4.659, 0.897, -2.781], [-3.106, 3.586, -2.781], [-1.553, 0.897, -2.781], [-7.765, -2.69, -2.193], [-6.212, 0.0, -2.193], [-4.659, 2.69, -2.193], [-6.212, -5.38, -2.193], [-4.659, -2.69, -2.193], [-3.106, 0.0, -2.193], [-9.318, -5.38, -2.193], [0.0, 0.0, -2.193], [-7.765, -2.69, -0.294], [-6.212, 0.0, -0.294], [-4.659, 2.69, -0.294], [-6.212, -5.38, -0.294], [-4.659, -2.69, -0.294], [-3.106, 0.0, -0.294], [-9.318, -5.38, -0.294], [0.0, 0.0, -0.294], [-9.318, -1.793, 0.294], [-4.659, -4.483, 0.294], [-3.106, -1.793, 0.294], [-7.765, -4.483, 0.294], [-6.212, -1.793, 0.294], [-4.659, 0.897, 0.294], [-3.106, 3.586, 0.294], [-1.553, 0.897, 0.294], [-9.318, -1.793, 2.193], [-4.659, -4.483, 2.193], [-3.106, -1.793, 2.193], [-7.765, -4.483, 2.193], [-6.212, -1.793, 2.193], [-4.659, 0.897, 2.193], [-3.106, 3.586, 2.193], [-1.553, 0.897, 2.193], [-7.765, -2.69, 2.781], [-6.212, 0.0, 2.781], [-4.659, 2.69, 2.781], [-6.212, -5.38, 2.781], [-4.659, -2.69, 2.781], [-3.106, 0.0, 2.781], [-9.318, -5.38, 2.781], [0.0, 0.0, 2.781], [-7.769, -2.686, 4.671], [-6.212, 0.001, 4.662], [-4.656, 2.689, 4.663], [-6.21, -5.386, 4.675], [-4.658, -2.69, 4.667], [-3.104, 0.002, 4.665], [-9.314, -5.38, 4.668], [0.003, 0.003, 4.672], [-9.319, -1.798, 5.314], [-4.654, -4.484, 5.286], [-3.102, -1.793, 5.278], [-7.762, -4.479, 5.277], [-6.212, -1.788, 5.283], [-4.662, 0.894, 5.285], [-3.107, 3.586, 5.275], [-1.555, 0.895, 5.288], [-3.096, -1.791, 7.148], [-7.752, -4.471, 7.152], [-3.101, 3.593, 7.148], [-6.214, -1.789, 7.158], [-4.665, -4.486, 7.162], [-4.666, 0.891, 7.159], [-1.556, 0.893, 7.17], [-9.323, -1.8, 7.217], [-4.651, -2.679, 7.762], [-9.312, -5.368, 7.758], [-6.214, -5.364, 7.783], [-4.645, 2.681, 7.784], [-3.129, -0.005, 7.793], [-7.734, -2.69, 7.812], [-0.03, -0.022, 7.819], [-6.214, -0.002, 7.824], [-4.608, -2.668, 9.602], [-9.27, -5.39, 9.609], [-4.612, 2.721, 9.636], [-6.222, -5.374, 9.666], [-3.123, -0.025, 9.653], [-7.748, -2.711, 9.699], [-6.253, 0.029, 9.69], [-0.028, -0.015, 9.723], [-9.322, -1.807, 10.098], [-1.632, 0.931, 10.225], [-3.046, -1.815, 10.26], [-4.689, -4.425, 10.278], [-7.772, -4.495, 10.325], [-3.033, 3.523, 10.362], [-4.701, 0.938, 10.38], [-6.126, -1.794, 10.435], [-3.194, 1.605, 11.814], [-9.504, -1.835, 12.036], [-5.627, 2.11, 12.046], [-5.209, -0.317, 12.06], [-9.124, -4.359, 12.097], [-5.017, -2.891, 12.115], [-0.961, 1.074, 12.162], [-7.623, 0.178, 12.193], [-2.939, -0.969, 12.202], [-3.684, 4.12, 12.224], [-6.911, -4.839, 12.253], [-7.178, -2.2, 12.293], [-6.618, 1.095, 14.068], [-3.904, -1.828, 14.063], [-4.28, 0.637, 14.056], [-4.645, 3.03, 14.057], [-2.335, 2.635, 14.072], [-1.978, 0.222, 14.087], [-7.781, -5.84, 14.116], [-5.86, -3.803, 14.133], [-8.224, -3.352, 14.125], [-6.261, -1.357, 14.15], [-10.506, -2.96, 14.136], [-8.594, -0.893, 14.194], [-9.152, -4.403, 16.132], [-1.006, 1.198, 16.131], [-3.717, 4.108, 16.115], [-3.326, 1.645, 16.112], [-2.939, -0.826, 16.103], [-5.655, 2.097, 16.113], [-5.266, -0.359, 16.13], [-4.881, -2.832, 16.141], [-7.606, 0.099, 16.159], [-7.213, -2.377, 16.163], [-6.836, -4.833, 16.161], [-9.549, -1.927, 16.151], [-2.361, 2.655, 18.131], [-1.972, 0.189, 18.124], [-4.694, 3.104, 18.124], [-4.305, 0.638, 18.128], [-3.917, -1.824, 18.141], [-6.635, 1.092, 18.155], [-6.246, -1.374, 18.166], [-5.856, -3.837, 18.174], [-8.574, -0.926, 18.172], [-8.185, -3.392, 18.168], [-7.795, -5.859, 18.155], [-10.511, -2.95, 18.142], [-3.336, 1.649, 20.123], [-2.954, -0.815, 20.14], [-5.67, 2.099, 20.146], [-5.285, -0.363, 20.17], [-4.893, -2.836, 20.188], [-7.608, 0.081, 20.192], [-7.213, -2.388, 20.202], [-6.821, -4.858, 20.193], [-9.54, -1.943, 20.176], [-9.146, -4.412, 20.162], [-0.999, 1.196, 20.142], [-3.718, 4.109, 20.131]]}, "structure_relaxed_in_r2scan": {"lattice_angstrom": [[-3.106, 5.38, 0.0], [-7.765, -8.069, 0.0], [3.225, -0.688, 37.032]], "species": ["Cr", "Cr", "Cr", "Cr", "Cr", "Cr", "Cr", "Cr", "Cr", "Cr", "Cr", "Cr", "Cr", "Cr", "Cr", "Cr", "Cr", "Cr", "Cr", "Cr", "Cr", "Cr", "Cr", "Cr", "Al", "Al", "Al", "Al", "Al", "Al", "Al", "Al", "N", "N", "N", "N", "N", "N", "N", "N", "Al", "Al", "Al", "Al", "Al", "Al", "Al", "Al", "N", "N", "N", "N", "N", "N", "N", "N", "Al", "Al", "Al", "Al", "Al", "Al", "Al", "Al", "N", "N", "N", "N", "N", "N", "N", "N", "Al", "Al", "Al", "Al", "Al", "Al", "Al", "Al", "N", "N", "N", "N", "N", "N", "N", "N", "Al", "Al", "Al", "Al", "Al", "Al", "Al", "Al", "N", "N", "N", "N", "N", "N", "N", "N", "Al", "Al", "Al", "Al", "Al", "Al", "Al", "Al", "N", "N", "N", "N", "N", "N", "N", "N", "Al", "Al", "Al", "Al", "Al", "Al", "Al", "Al", "N", "N", "N", "N", "N", "N", "N", "N", "Al", "Al", "Al", "Al", "Al", "Al", "Al", "Al", "N", "N", "N", "N", "N", "N", "N", "N", "Al", "Al", "Al", "Al", "Al", "Al", "Al", "Al", "N", "N", "N", "N", "N", "N", "N", "N", "Cr", "Cr", "Cr", "Cr", "Cr", "Cr", "Cr", "Cr", "Cr", "Cr", "Cr", "Cr", "Cr", "Cr", "Cr", "Cr", "Cr", "Cr", "Cr", "Cr", "Cr", "Cr", "Cr", "Cr", "Cr", "Cr", "Cr", "Cr", "Cr", "Cr", "Cr", "Cr", "Cr", "Cr", "Cr", "Cr", "Cr", "Cr", "Cr", "Cr", "Cr", "Cr", "Cr", "Cr", "Cr", "Cr", "Cr", "Cr", "Cr", "Cr", "Cr", "Cr", "Cr", "Cr", "Cr", "Cr", "Cr", "Cr", "Cr", "Cr"], "cartesian_positions_angstrom": [[-5.105, 1.134, -14.872], [-4.736, -1.377, -14.848], [-2.769, 0.648, -14.832], [-2.391, -1.791, -14.823], [-7.066, -0.895, -14.838], [-4.351, -3.784, -14.817], [-3.152, 3.126, -14.786], [-0.44, 0.219, -14.78], [-8.593, -5.394, -14.763], [-6.285, -5.805, -14.783], [-6.674, -3.383, -14.764], [-8.994, -2.935, -14.767], [-6.056, 0.129, -12.981], [-3.791, -0.343, -12.894], [-4.163, 2.093, -12.891], [-8.017, -1.891, -12.884], [-1.482, -0.823, -12.808], [-3.348, -2.788, -12.794], [-1.83, 1.636, -12.8], [-9.992, -3.981, -12.799], [-7.225, -6.84, -12.817], [-5.7, -2.307, -12.776], [-5.22, -4.784, -12.768], [-7.621, -4.385, -12.71], [-6.203, -0.019, -10.322], [-0.023, 0.01, -10.299], [-6.227, -5.396, -10.295], [-9.328, -5.346, -10.303], [-7.755, -2.705, -10.303], [-3.099, 0.008, -10.308], [-4.644, -2.723, -10.29], [-4.67, 2.705, -10.301], [-4.658, -4.518, -9.666], [-7.767, -4.485, -9.667], [-6.201, -1.813, -9.675], [-9.324, -1.801, -9.676], [-1.562, 0.922, -9.67], [-4.655, 0.898, -9.669], [-3.109, -1.795, -9.65], [-3.117, 3.609, -9.653], [-4.659, -4.498, -7.77], [-6.206, -1.802, -7.775], [-4.656, 0.895, -7.773], [-7.765, -4.48, -7.765], [-9.322, -1.792, -7.771], [-1.557, 0.908, -7.767], [-3.105, -1.798, -7.76], [-3.108, 3.597, -7.76], [-7.767, -2.687, -7.174], [-4.658, -2.702, -7.173], [-6.216, -5.381, -7.168], [-6.208, -0.008, -7.176], [-9.318, -5.37, -7.167], [-3.101, 0.0, -7.171], [-4.654, 2.689, -7.168], [-0.004, 0.011, -7.167], [-7.764, -2.688, -5.274], [-6.209, -0.002, -5.278], [-4.66, 2.687, -5.274], [-6.211, -5.379, -5.272], [-4.658, -2.693, -5.276], [-3.108, -0.001, -5.275], [-9.32, -5.377, -5.271], [-0.003, 0.003, -5.272], [-9.319, -1.793, -4.678], [-4.656, -4.486, -4.678], [-3.107, -1.794, -4.677], [-7.766, -4.482, -4.678], [-6.21, -1.795, -4.678], [-4.659, 0.895, -4.675], [-3.11, 3.588, -4.677], [-1.557, 0.898, -4.676], [-9.318, -1.793, -2.781], [-4.659, -4.483, -2.781], [-3.106, -1.793, -2.781], [-7.765, -4.483, -2.781], [-6.212, -1.793, -2.781], [-4.659, 0.897, -2.781], [-3.106, 3.586, -2.781], [-1.553, 0.897, -2.781], [-7.765, -2.69, -2.193], [-6.212, 0.0, -2.193], [-4.659, 2.69, -2.193], [-6.212, -5.38, -2.193], [-4.659, -2.69, -2.193], [-3.106, 0.0, -2.193], [-9.318, -5.38, -2.193], [0.0, 0.0, -2.193], [-7.765, -2.69, -0.294], [-6.212, 0.0, -0.294], [-4.659, 2.69, -0.294], [-6.212, -5.38, -0.294], [-4.659, -2.69, -0.294], [-3.106, 0.0, -0.294], [-9.318, -5.38, -0.294], [0.0, 0.0, -0.294], [-9.318, -1.793, 0.294], [-4.659, -4.483, 0.294], [-3.106, -1.793, 0.294], [-7.765, -4.483, 0.294], [-6.212, -1.793, 0.294], [-4.659, 0.897, 0.294], [-3.106, 3.586, 0.294], [-1.553, 0.897, 0.294], [-9.318, -1.793, 2.193], [-4.659, -4.483, 2.193], [-3.106, -1.793, 2.193], [-7.765, -4.483, 2.193], [-6.212, -1.793, 2.193], [-4.659, 0.897, 2.193], [-3.106, 3.586, 2.193], [-1.553, 0.897, 2.193], [-7.765, -2.69, 2.781], [-6.212, 0.0, 2.781], [-4.659, 2.69, 2.781], [-6.212, -5.38, 2.781], [-4.659, -2.69, 2.781], [-3.106, 0.0, 2.781], [-9.318, -5.38, 2.781], [0.0, 0.0, 2.781], [-7.77, -2.69, 4.678], [-6.212, -0.003, 4.674], [-4.66, 2.692, 4.673], [-6.212, -5.385, 4.685], [-4.658, -2.695, 4.678], [-3.108, 0.003, 4.672], [-9.322, -5.378, 4.676], [-0.004, 0.003, 4.68], [-9.324, -1.8, 5.287], [-4.654, -4.487, 5.278], [-3.105, -1.788, 5.27], [-7.77, -4.483, 5.261], [-6.211, -1.796, 5.266], [-4.66, 0.899, 5.271], [-3.112, 3.588, 5.273], [-1.562, 0.899, 5.28], [-3.108, -1.784, 7.158], [-7.76, -4.475, 7.152], [-3.113, 3.601, 7.167], [-6.208, -1.803, 7.159], [-4.655, -4.498, 7.182], [-4.669, 0.895, 7.16], [-1.561, 0.908, 7.178], [-9.325, -1.798, 7.202], [-4.645, -2.689, 7.747], [-9.322, -5.358, 7.753], [-6.224, -5.372, 7.741], [-4.664, 2.689, 7.76], [-3.123, 0.009, 7.78], [-7.748, -2.693, 7.765], [-0.032, -0.0, 7.785], [-6.192, -0.019, 7.778], [-4.626, -2.72, 9.627], [-9.298, -5.344, 9.64], [-4.666, 2.738, 9.64], [-6.213, -5.391, 9.649], [-3.141, 0.013, 9.669], [-7.734, -2.712, 9.681], [-6.2, -0.034, 9.686], [-0.032, 0.017, 9.709], [-9.312, -1.809, 10.102], [-1.63, 0.967, 10.26], [-3.096, -1.78, 10.292], [-4.645, -4.512, 10.136], [-7.762, -4.487, 10.29], [-3.108, 3.572, 10.272], [-4.682, 0.967, 10.359], [-6.148, -1.848, 10.329], [-3.124, 1.778, 11.883], [-9.438, -1.708, 12.07], [-5.607, 2.313, 12.15], [-5.188, -0.024, 12.207], [-8.988, -4.168, 12.189], [-4.918, -2.533, 12.298], [-0.881, 1.234, 12.196], [-7.626, 0.455, 12.111], [-2.81, -0.792, 12.236], [-3.556, 4.208, 12.197], [-6.814, -4.632, 12.247], [-7.112, -1.948, 12.268], [-6.565, 1.341, 14.149], [-3.825, -1.594, 14.154], [-4.203, 0.852, 14.088], [-4.571, 3.26, 14.118], [-2.253, 2.842, 14.11], [-1.864, 0.406, 14.13], [-7.694, -5.641, 14.155], [-5.786, -3.573, 14.178], [-8.134, -3.137, 14.147], [-6.21, -1.082, 14.182], [-10.411, -2.752, 14.171], [-8.522, -0.668, 14.206], [-9.066, -4.177, 16.167], [-0.913, 1.418, 16.166], [-3.62, 4.332, 16.146], [-3.234, 1.869, 16.156], [-2.849, -0.595, 16.152], [-5.572, 2.32, 16.151], [-5.187, -0.124, 16.166], [-4.815, -2.588, 16.183], [-7.534, 0.333, 16.181], [-7.134, -2.138, 16.194], [-6.76, -4.606, 16.186], [-9.461, -1.704, 16.169], [-2.275, 2.881, 18.173], [-1.883, 0.422, 18.167], [-4.606, 3.335, 18.174], [-4.218, 0.87, 18.174], [-3.828, -1.586, 18.178], [-6.55, 1.326, 18.189], [-6.166, -1.136, 18.2], [-5.773, -3.602, 18.205], [-8.493, -0.69, 18.204], [-8.102, -3.161, 18.198], [-7.708, -5.628, 18.186], [-10.429, -2.72, 18.183], [-3.25, 1.886, 20.177], [-2.866, -0.58, 20.184], [-5.58, 2.334, 20.191], [-5.199, -0.124, 20.206], [-4.804, -2.602, 20.218], [-7.519, 0.319, 20.225], [-7.126, -2.15, 20.229], [-6.735, -4.618, 20.225], [-9.451, -1.704, 20.215], [-9.06, -4.175, 20.205], [-0.912, 1.434, 20.193], [-3.628, 4.345, 20.177]]}}, {"contact_face": "(110)", "contact_strains_percent": [2.1, -3.7], "area_angstrom2": 50.1, "formula": "Al54Cr63N54", "electron_barrier_eV": 1.92, "hole_barrier_eV": 3.69, "interface_energy_J_per_m2": 3.38, "rough_electron_barrier_at_the_opposite_face_eV": 3.26, "k_mesh": [4, 4, 1], "largest_force_eV_per_angstrom": 0.116, "relaxation_settled": true, "thickest_mixed_layer_angstrom": 0.0, "contact_atoms": 63, "contact_atoms_over_3.6_angstrom_from_the_semiconductors": 45, "structure_from_the_learned_potential": {"lattice_angstrom": [[-3.106, 5.38, 0.0], [-6.212, -5.38, 0.0], [0.866, -2.867, 36.889]], "species": ["Cr", "Cr", "Cr", "Cr", "Cr", "Cr", "Cr", "Cr", "Cr", "Cr", "Cr", "Cr", "Cr", "Cr", "Cr", "Cr", "Cr", "Cr", "Al", "Al", "Al", "Al", "Al", "Al", "N", "N", "N", "N", "N", "N", "Al", "Al", "Al", "Al", "Al", "Al", "N", "N", "N", "N", "N", "N", "Al", "Al", "Al", "Al", "Al", "Al", "N", "N", "N", "N", "N", "N", "Al", "Al", "Al", "Al", "Al", "Al", "N", "N", "N", "N", "N", "N", "Al", "Al", "Al", "Al", "Al", "Al", "N", "N", "N", "N", "N", "N", "Al", "Al", "Al", "Al", "Al", "Al", "N", "N", "N", "N", "N", "N", "Al", "Al", "Al", "Al", "Al", "Al", "N", "N", "N", "N", "N", "N", "Al", "Al", "Al", "Al", "Al", "Al", "N", "N", "N", "N", "N", "N", "Al", "Al", "Al", "Al", "Al", "Al", "N", "N", "N", "N", "N", "N", "Cr", "Cr", "Cr", "Cr", "Cr", "Cr", "Cr", "Cr", "Cr", "Cr", "Cr", "Cr", "Cr", "Cr", "Cr", "Cr", "Cr", "Cr", "Cr", "Cr", "Cr", "Cr", "Cr", "Cr", "Cr", "Cr", "Cr", "Cr", "Cr", "Cr", "Cr", "Cr", "Cr", "Cr", "Cr", "Cr", "Cr", "Cr", "Cr", "Cr", "Cr", "Cr", "Cr", "Cr", "Cr"], "cartesian_positions_angstrom": [[-3.658, 3.595, -14.802], [-3.314, 1.192, -14.794], [-5.756, 1.801, -14.762], [-3.018, -1.156, -14.767], [-0.897, 0.593, -14.753], [-7.452, -2.384, -14.73], [-7.796, -0.011, -14.697], [-5.076, -2.957, -14.693], [-5.404, -0.577, -14.689], [-4.705, 2.703, -12.973], [-2.361, 2.039, -12.844], [-1.902, -0.313, -12.816], [-3.909, -2.029, -12.751], [-2.653, 4.443, -12.758], [-6.086, -3.892, -12.769], [-6.832, 0.925, -12.734], [-4.433, 0.375, -12.692], [-6.446, -1.497, -12.614], [-4.654, 2.695, -10.343], [-7.768, -2.675, -10.306], [-3.09, -0.02, -10.29], [-4.686, -2.726, -10.285], [-6.221, -5.348, -10.273], [-6.193, -0.003, -10.267], [-4.641, 0.894, -9.687], [-3.111, 3.602, -9.68], [-3.119, -1.817, -9.681], [-6.218, -1.794, -9.676], [-1.566, 0.908, -9.656], [-7.755, 0.887, -9.645], [-3.11, 3.59, -7.76], [-3.107, -1.802, -7.76], [-4.65, 0.897, -7.759], [-6.216, -1.793, -7.743], [-1.557, 0.9, -7.743], [-7.763, 0.896, -7.735], [-4.658, 2.687, -7.183], [-6.205, 0.0, -7.18], [-3.106, -0.007, -7.18], [-7.769, -2.685, -7.175], [-4.662, -2.688, -7.175], [-9.32, 0.001, -7.174], [-6.208, 0.0, -5.266], [-4.658, 2.689, -5.27], [-4.659, -2.689, -5.265], [-3.106, -0.003, -5.268], [-7.766, -2.688, -5.265], [-0.001, -0.001, -5.265], [-7.764, 0.895, -4.686], [-3.106, -1.795, -4.684], [-6.212, -1.793, -4.684], [-4.657, 0.896, -4.684], [-3.108, 3.586, -4.683], [-1.555, 0.897, -4.684], [-7.765, 0.897, -2.781], [-3.106, -1.793, -2.781], [-6.212, -1.793, -2.781], [-4.659, 0.897, -2.781], [-3.106, 3.586, -2.781], [-1.553, 0.897, -2.781], [-6.212, 0.0, -2.193], [-4.659, 2.69, -2.193], [-4.659, -2.69, -2.193], [-3.106, 0.0, -2.193], [-7.765, -2.69, -2.193], [0.0, 0.0, -2.193], [-6.212, 0.0, -0.294], [-4.659, 2.69, -0.294], [-4.659, -2.69, -0.294], [-3.106, 0.0, -0.294], [-7.765, -2.69, -0.294], [0.0, 0.0, -0.294], [-7.765, 0.897, 0.294], [-3.106, -1.793, 0.294], [-6.212, -1.793, 0.294], [-4.659, 0.897, 0.294], [-3.106, 3.586, 0.294], [-1.553, 0.897, 0.294], [-7.765, 0.897, 2.193], [-3.106, -1.793, 2.193], [-6.212, -1.793, 2.193], [-4.659, 0.897, 2.193], [-3.106, 3.586, 2.193], [-1.553, 0.897, 2.193], [-6.212, 0.0, 2.781], [-4.659, 2.69, 2.781], [-4.659, -2.69, 2.781], [-3.106, 0.0, 2.781], [-7.765, -2.69, 2.781], [0.0, 0.0, 2.781], [-6.212, -0.006, 4.67], [-4.657, 2.695, 4.661], [-4.661, -2.69, 4.668], [-3.101, 0.004, 4.665], [-7.763, -2.691, 4.673], [0.0, -0.002, 4.669], [-7.766, 0.894, 5.278], [-3.105, -1.79, 5.28], [-6.213, -1.8, 5.3], [-4.657, 0.903, 5.27], [-3.108, 3.584, 5.294], [-1.55, 0.896, 5.297], [-4.662, 0.91, 7.134], [-7.758, 0.897, 7.151], [-3.117, -1.786, 7.151], [-3.103, 3.584, 7.173], [-1.548, 0.9, 7.179], [-6.212, -1.813, 7.192], [-6.196, 0.008, 7.746], [-3.123, 0.012, 7.777], [-4.632, -2.703, 7.792], [-9.303, -0.008, 7.804], [-4.674, 2.696, 7.812], [-1.579, 2.682, 7.827], [-6.193, -0.047, 9.587], [-3.118, 0.074, 9.626], [-4.737, 2.727, 9.661], [-9.261, 0.003, 9.673], [-4.623, -2.709, 9.683], [-1.547, 2.67, 9.728], [-6.176, -1.818, 10.092], [-1.525, 0.846, 10.246], [-7.686, 0.862, 10.286], [-3.127, -1.666, 10.353], [-3.192, 3.573, 10.399], [-4.702, 0.912, 10.398], [-1.391, -0.749, 11.813], [-6.063, -1.926, 12.033], [-6.294, 0.639, 12.063], [-3.995, 2.131, 12.06], [-3.918, -0.217, 12.126], [-5.515, -4.286, 12.2], [-8.355, -1.418, 12.206], [-1.752, 1.536, 12.2], [-3.431, -2.485, 12.227], [-2.422, -1.675, 14.044], [-4.911, -1.015, 14.066], [-2.788, 0.69, 14.074], [-0.386, 0.122, 14.104], [-3.127, 3.147, 14.101], [-4.567, -3.42, 14.104], [-5.203, 1.354, 14.109], [-7.272, -0.439, 14.113], [-6.948, -2.851, 14.151], [-8.331, -1.355, 16.116], [-1.768, 1.625, 16.118], [-1.416, -0.761, 16.119], [-4.184, 2.219, 16.108], [-3.833, -0.168, 16.103], [-3.498, -2.538, 16.111], [-6.264, 0.447, 16.108], [-5.916, -1.946, 16.127], [-5.561, -4.34, 16.123], [-3.145, 3.119, 18.125], [-2.802, 0.73, 18.121], [-2.459, -1.658, 18.116], [-5.223, 1.333, 18.117], [-4.883, -1.052, 18.121], [-4.534, -3.445, 18.134], [-7.294, -0.458, 18.135], [-6.945, -2.851, 18.132], [-0.386, 0.134, 18.128], [-4.184, 2.223, 20.12], [-3.847, -0.162, 20.122], [-3.503, -2.549, 20.124], [-6.269, 0.441, 20.144], [-5.917, -1.954, 20.152], [-5.566, -4.347, 20.152], [-8.32, -1.364, 20.15], [-1.76, 1.623, 20.137], [-1.414, -0.77, 20.123]]}, "structure_relaxed_in_r2scan": {"lattice_angstrom": [[-3.106, 5.38, 0.0], [-6.212, -5.38, 0.0], [0.77, -2.921, 36.981]], "species": ["Cr", "Cr", "Cr", "Cr", "Cr", "Cr", "Cr", "Cr", "Cr", "Cr", "Cr", "Cr", "Cr", "Cr", "Cr", "Cr", "Cr", "Cr", "Al", "Al", "Al", "Al", "Al", "Al", "N", "N", "N", "N", "N", "N", "Al", "Al", "Al", "Al", "Al", "Al", "N", "N", "N", "N", "N", "N", "Al", "Al", "Al", "Al", "Al", "Al", "N", "N", "N", "N", "N", "N", "Al", "Al", "Al", "Al", "Al", "Al", "N", "N", "N", "N", "N", "N", "Al", "Al", "Al", "Al", "Al", "Al", "N", "N", "N", "N", "N", "N", "Al", "Al", "Al", "Al", "Al", "Al", "N", "N", "N", "N", "N", "N", "Al", "Al", "Al", "Al", "Al", "Al", "N", "N", "N", "N", "N", "N", "Al", "Al", "Al", "Al", "Al", "Al", "N", "N", "N", "N", "N", "N", "Al", "Al", "Al", "Al", "Al", "Al", "N", "N", "N", "N", "N", "N", "Cr", "Cr", "Cr", "Cr", "Cr", "Cr", "Cr", "Cr", "Cr", "Cr", "Cr", "Cr", "Cr", "Cr", "Cr", "Cr", "Cr", "Cr", "Cr", "Cr", "Cr", "Cr", "Cr", "Cr", "Cr", "Cr", "Cr", "Cr", "Cr", "Cr", "Cr", "Cr", "Cr", "Cr", "Cr", "Cr", "Cr", "Cr", "Cr", "Cr", "Cr", "Cr", "Cr", "Cr", "Cr"], "cartesian_positions_angstrom": [[-3.674, 3.566, -14.84], [-3.352, 1.179, -14.831], [-5.788, 1.784, -14.808], [-3.01, -1.175, -14.812], [-0.917, 0.581, -14.787], [-7.479, -2.41, -14.77], [-7.834, -0.023, -14.737], [-5.075, -2.976, -14.751], [-5.426, -0.599, -14.744], [-4.727, 2.688, -12.971], [-2.351, 2.049, -12.857], [-1.96, -0.34, -12.86], [-3.983, -2.064, -12.804], [-2.684, 4.444, -12.818], [-6.129, -3.906, -12.81], [-6.812, 0.885, -12.8], [-4.416, 0.36, -12.744], [-6.432, -1.52, -12.709], [-4.654, 2.681, -10.327], [-7.76, -2.673, -10.298], [-3.109, -0.017, -10.315], [-4.681, -2.7, -10.292], [-6.218, -5.362, -10.305], [-6.199, -0.008, -10.295], [-4.651, 0.888, -9.671], [-3.106, 3.594, -9.679], [-3.108, -1.809, -9.677], [-6.218, -1.794, -9.658], [-1.562, 0.904, -9.67], [-7.76, 0.899, -9.662], [-3.108, 3.592, -7.778], [-3.103, -1.798, -7.778], [-4.655, 0.892, -7.774], [-6.215, -1.794, -7.759], [-1.554, 0.897, -7.771], [-7.762, 0.901, -7.766], [-4.654, 2.686, -7.174], [-6.211, 0.0, -7.169], [-3.103, -0.004, -7.171], [-7.77, -2.688, -7.17], [-4.657, -2.685, -7.168], [-9.314, 0.003, -7.171], [-6.21, 0.002, -5.274], [-4.658, 2.689, -5.277], [-4.659, -2.69, -5.274], [-3.105, -0.002, -5.276], [-7.766, -2.689, -5.275], [-0.001, 0.0, -5.276], [-7.766, 0.896, -4.676], [-3.107, -1.795, -4.676], [-6.212, -1.792, -4.675], [-4.657, 0.896, -4.676], [-3.106, 3.586, -4.676], [-1.554, 0.897, -4.676], [-7.765, 0.897, -2.781], [-3.106, -1.793, -2.781], [-6.212, -1.793, -2.781], [-4.659, 0.897, -2.781], [-3.106, 3.586, -2.781], [-1.553, 0.897, -2.781], [-6.212, 0.0, -2.193], [-4.659, 2.69, -2.193], [-4.659, -2.69, -2.193], [-3.106, 0.0, -2.193], [-7.765, -2.69, -2.193], [0.0, 0.0, -2.193], [-6.212, 0.0, -0.294], [-4.659, 2.69, -0.294], [-4.659, -2.69, -0.294], [-3.106, 0.0, -0.294], [-7.765, -2.69, -0.294], [0.0, 0.0, -0.294], [-7.765, 0.897, 0.294], [-3.106, -1.793, 0.294], [-6.212, -1.793, 0.294], [-4.659, 0.897, 0.294], [-3.106, 3.586, 0.294], [-1.553, 0.897, 0.294], [-7.765, 0.897, 2.193], [-3.106, -1.793, 2.193], [-6.212, -1.793, 2.193], [-4.659, 0.897, 2.193], [-3.106, 3.586, 2.193], [-1.553, 0.897, 2.193], [-6.212, 0.0, 2.781], [-4.659, 2.69, 2.781], [-4.659, -2.69, 2.781], [-3.106, 0.0, 2.781], [-7.765, -2.69, 2.781], [0.0, 0.0, 2.781], [-6.211, -0.006, 4.68], [-4.659, 2.693, 4.67], [-4.662, -2.69, 4.677], [-3.103, 0.002, 4.674], [-7.764, -2.689, 4.681], [-0.001, 0.0, 4.677], [-7.765, 0.895, 5.265], [-3.107, -1.792, 5.269], [-6.213, -1.799, 5.294], [-4.657, 0.901, 5.265], [-3.109, 3.586, 5.278], [-1.553, 0.897, 5.279], [-4.66, 0.903, 7.15], [-7.756, 0.898, 7.155], [-3.114, -1.794, 7.158], [-3.106, 3.588, 7.174], [-1.551, 0.902, 7.177], [-6.214, -1.81, 7.208], [-6.201, 0.009, 7.739], [-3.114, -0.0, 7.752], [-4.637, -2.705, 7.773], [-9.306, 0.006, 7.759], [-4.67, 2.695, 7.775], [-1.578, 2.683, 7.788], [-6.188, -0.026, 9.616], [-3.116, 0.036, 9.631], [-4.691, 2.696, 9.656], [-9.275, 0.004, 9.649], [-4.646, -2.711, 9.691], [-1.563, 2.682, 9.721], [-6.194, -1.809, 10.095], [-1.545, 0.843, 10.229], [-7.714, 0.859, 10.301], [-3.117, -1.731, 10.331], [-3.163, 3.618, 10.291], [-4.656, 0.905, 10.306], [-1.475, -0.894, 11.879], [-6.128, -1.984, 12.103], [-6.484, 0.414, 12.227], [-4.295, 1.971, 12.226], [-4.018, -0.267, 12.176], [-5.633, -4.371, 12.215], [-8.497, -1.554, 12.215], [-1.82, 1.426, 12.192], [-3.586, -2.553, 12.223], [-2.578, -1.744, 14.09], [-5.017, -1.128, 14.129], [-2.902, 0.594, 14.117], [-0.514, 0.034, 14.12], [-3.259, 3.043, 14.116], [-4.69, -3.5, 14.151], [-5.331, 1.251, 14.134], [-7.411, -0.529, 14.148], [-7.073, -2.941, 14.174], [-8.45, -1.441, 16.163], [-1.885, 1.549, 16.14], [-1.534, -0.851, 16.146], [-4.302, 2.142, 16.141], [-3.96, -0.242, 16.137], [-3.616, -2.624, 16.141], [-6.387, 0.363, 16.157], [-6.038, -2.026, 16.16], [-5.687, -4.424, 16.16], [-3.256, 3.044, 18.156], [-2.918, 0.654, 18.157], [-2.58, -1.736, 18.151], [-5.337, 1.262, 18.149], [-4.996, -1.134, 18.159], [-4.657, -3.522, 18.165], [-7.41, -0.527, 18.169], [-7.063, -2.933, 18.164], [-0.507, 0.057, 18.16], [-4.3, 2.153, 20.163], [-3.964, -0.235, 20.159], [-3.62, -2.628, 20.169], [-6.383, 0.366, 20.178], [-6.034, -2.031, 20.186], [-5.685, -4.42, 20.193], [-8.437, -1.437, 20.185], [-1.878, 1.549, 20.176], [-1.531, -0.846, 20.168]]}}, {"contact_face": "(310)", "contact_strains_percent": [0.8, -1.8], "area_angstrom2": 50.1, "formula": "Al54Cr56N54", "electron_barrier_eV": 2.4, "hole_barrier_eV": 3.2, "interface_energy_J_per_m2": 3.57, "rough_electron_barrier_at_the_opposite_face_eV": 2.24, "k_mesh": [4, 4, 1], "largest_force_eV_per_angstrom": 0.144, "relaxation_settled": true, "thickest_mixed_layer_angstrom": 0.0, "contact_atoms": 56, "contact_atoms_over_3.6_angstrom_from_the_semiconductors": 38, "structure_from_the_learned_potential": {"lattice_angstrom": [[-3.106, 5.38, 0.0], [-6.212, -5.38, 0.0], [1.879, 3.454, 35.44]], "species": ["Cr", "Cr", "Cr", "Cr", "Cr", "Cr", "Cr", "Cr", "Cr", "Cr", "Cr", "Cr", "Cr", "Cr", "Cr", "Cr", "Al", "Al", "Al", "Al", "Al", "Al", "N", "N", "N", "N", "N", "N", "Al", "Al", "Al", "Al", "Al", "Al", "N", "N", "N", "N", "N", "N", "Al", "Al", "Al", "Al", "Al", "Al", "N", "N", "N", "N", "N", "N", "Al", "Al", "Al", "Al", "Al", "Al", "N", "N", "N", "N", "N", "N", "Al", "Al", "Al", "Al", "Al", "Al", "N", "N", "N", "N", "N", "N", "Al", "Al", "Al", "Al", "Al", "Al", "N", "N", "N", "N", "N", "N", "Al", "Al", "Al", "Al", "Al", "Al", "N", "N", "N", "N", "N", "N", "Al", "Al", "Al", "Al", "Al", "Al", "N", "N", "N", "N", "N", "N", "Al", "Al", "Al", "Al", "Al", "Al", "N", "N", "N", "N", "N", "N", "Cr", "Cr", "Cr", "Cr", "Cr", "Cr", "Cr", "Cr", "Cr", "Cr", "Cr", "Cr", "Cr", "Cr", "Cr", "Cr", "Cr", "Cr", "Cr", "Cr", "Cr", "Cr", "Cr", "Cr", "Cr", "Cr", "Cr", "Cr", "Cr", "Cr", "Cr", "Cr", "Cr", "Cr", "Cr", "Cr", "Cr", "Cr", "Cr", "Cr"], "cartesian_positions_angstrom": [[-4.796, 0.756, -14.767], [-4.023, 3.447, -14.749], [-6.346, -4.628, -14.747], [-5.586, -1.944, -14.737], [-3.014, -2.756, -13.889], [-2.251, -0.024, -13.876], [-6.898, -0.032, -13.747], [-1.476, 2.68, -13.73], [-3.572, 1.882, -12.926], [-2.856, 4.59, -12.901], [-4.385, -0.812, -12.896], [-5.148, -3.525, -12.865], [-5.356, 1.049, -12.087], [-2.142, -1.658, -12.281], [-1.067, 0.925, -12.18], [-6.27, -1.678, -12.07], [-4.612, -2.727, -10.356], [-3.17, 0.02, -10.443], [-9.246, -0.052, -10.223], [-1.635, 2.698, -10.329], [-4.572, 2.683, -10.118], [-6.299, -0.017, -10.051], [-1.565, 0.885, -9.788], [-3.076, -1.762, -9.731], [-6.225, -1.84, -9.724], [-7.794, 0.927, -9.553], [-4.695, 0.877, -9.674], [-3.064, 3.581, -9.539], [-1.555, 0.893, -7.798], [-3.102, -1.774, -7.777], [-6.214, -1.825, -7.757], [-7.781, 0.917, -7.678], [-3.087, 3.588, -7.665], [-4.662, 0.887, -7.725], [-4.646, -2.661, -7.176], [-3.098, 0.009, -7.202], [-1.536, 2.664, -7.171], [-6.217, -0.023, -7.2], [-4.67, 2.685, -7.19], [-0.021, 0.011, -7.159], [-6.211, -0.009, -5.264], [-4.666, 2.688, -5.262], [-4.652, -2.678, -5.257], [-3.099, 0.002, -5.27], [-7.756, -2.702, -5.255], [-0.01, 0.005, -5.25], [-7.763, 0.899, -4.702], [-3.103, -1.787, -4.69], [-6.211, -1.795, -4.688], [-4.66, 0.892, -4.702], [-3.105, 3.581, -4.702], [-1.558, 0.894, -4.68], [-7.765, 0.897, -2.781], [-3.106, -1.793, -2.781], [-6.212, -1.793, -2.781], [-4.659, 0.897, -2.781], [-3.106, 3.586, -2.781], [-1.553, 0.897, -2.781], [-6.212, 0.0, -2.193], [-4.659, 2.69, -2.193], [-4.659, -2.69, -2.193], [-3.106, 0.0, -2.193], [-7.765, -2.69, -2.193], [0.0, 0.0, -2.193], [-6.212, 0.0, -0.294], [-4.659, 2.69, -0.294], [-4.659, -2.69, -0.294], [-3.106, 0.0, -0.294], [-7.765, -2.69, -0.294], [0.0, 0.0, -0.294], [-7.765, 0.897, 0.294], [-3.106, -1.793, 0.294], [-6.212, -1.793, 0.294], [-4.659, 0.897, 0.294], [-3.106, 3.586, 0.294], [-1.553, 0.897, 0.294], [-7.765, 0.897, 2.193], [-3.106, -1.793, 2.193], [-6.212, -1.793, 2.193], [-4.659, 0.897, 2.193], [-3.106, 3.586, 2.193], [-1.553, 0.897, 2.193], [-6.212, 0.0, 2.781], [-4.659, 2.69, 2.781], [-4.659, -2.69, 2.781], [-3.106, 0.0, 2.781], [-7.765, -2.69, 2.781], [0.0, 0.0, 2.781], [-6.212, 0.002, 4.667], [-4.65, 2.688, 4.671], [-4.657, -2.691, 4.673], [-3.106, 0.002, 4.667], [-7.768, -2.684, 4.669], [-0.001, -0.004, 4.679], [-7.764, 0.893, 5.284], [-3.096, -1.792, 5.271], [-6.214, -1.791, 5.273], [-4.66, 0.895, 5.287], [-3.106, 3.582, 5.31], [-1.558, 0.903, 5.274], [-3.084, -1.794, 7.144], [-1.56, 0.919, 7.151], [-6.216, -1.786, 7.151], [-7.768, 0.891, 7.168], [-4.666, 0.888, 7.17], [-3.106, 3.579, 7.213], [-4.647, -2.671, 7.724], [-0.03, 0.017, 7.764], [-3.102, -0.001, 7.778], [-6.21, -0.008, 7.802], [-4.669, 2.663, 7.822], [-7.74, -2.686, 7.822], [-4.608, -2.684, 9.558], [-0.072, 0.062, 9.628], [-3.067, -0.054, 9.632], [-6.25, -0.018, 9.688], [-4.676, 2.655, 9.716], [-7.71, -2.671, 9.727], [-7.791, 0.928, 10.114], [-3.089, 3.616, 10.128], [-3.09, -1.806, 10.316], [-6.124, -1.802, 10.341], [-1.649, 0.934, 10.364], [-4.668, 0.789, 10.378], [-4.581, -1.112, 11.703], [-3.378, 1.39, 11.881], [-5.148, -3.978, 11.899], [-3.052, 4.074, 11.946], [-1.029, 0.686, 12.434], [-6.506, -1.938, 12.511], [-5.244, 3.451, 12.5], [-5.654, 0.765, 12.593], [-7.887, -0.076, 13.476], [-3.204, -0.071, 13.509], [-4.03, -2.782, 13.513], [-2.478, 2.626, 13.531], [-5.356, -0.884, 14.349], [-4.578, 1.804, 14.387], [-6.134, -3.565, 14.416], [-3.824, 4.496, 14.458], [-7.428, -1.707, 15.305], [-1.978, 0.98, 15.292], [-6.656, 0.99, 15.303], [-2.774, -1.71, 15.303], [-3.32, 2.874, 16.213], [-4.092, 0.181, 16.204], [-8.744, 0.178, 16.19], [-4.866, -2.507, 16.203], [-5.413, 2.064, 17.116], [-6.181, -0.626, 17.096], [-1.535, -0.626, 17.119], [-6.962, -3.313, 17.106], [-7.5, 1.255, 18.003], [-8.281, -1.436, 17.996], [-3.619, -1.432, 18.008], [-2.847, 1.256, 17.998], [-0.283, 0.445, 18.89], [-4.179, 3.136, 18.926], [-5.714, -2.238, 18.901], [-4.947, 0.451, 18.933], [-2.393, -0.374, 19.821], [-6.262, 2.327, 19.84], [-1.624, 2.332, 19.787], [-7.036, -0.351, 19.812]]}, "structure_relaxed_in_r2scan": {"lattice_angstrom": [[-3.106, 5.38, 0.0], [-6.212, -5.38, 0.0], [1.978, 3.384, 35.513]], "species": ["Cr", "Cr", "Cr", "Cr", "Cr", "Cr", "Cr", "Cr", "Cr", "Cr", "Cr", "Cr", "Cr", "Cr", "Cr", "Cr", "Al", "Al", "Al", "Al", "Al", "Al", "N", "N", "N", "N", "N", "N", "Al", "Al", "Al", "Al", "Al", "Al", "N", "N", "N", "N", "N", "N", "Al", "Al", "Al", "Al", "Al", "Al", "N", "N", "N", "N", "N", "N", "Al", "Al", "Al", "Al", "Al", "Al", "N", "N", "N", "N", "N", "N", "Al", "Al", "Al", "Al", "Al", "Al", "N", "N", "N", "N", "N", "N", "Al", "Al", "Al", "Al", "Al", "Al", "N", "N", "N", "N", "N", "N", "Al", "Al", "Al", "Al", "Al", "Al", "N", "N", "N", "N", "N", "N", "Al", "Al", "Al", "Al", "Al", "Al", "N", "N", "N", "N", "N", "N", "Al", "Al", "Al", "Al", "Al", "Al", "N", "N", "N", "N", "N", "N", "Cr", "Cr", "Cr", "Cr", "Cr", "Cr", "Cr", "Cr", "Cr", "Cr", "Cr", "Cr", "Cr", "Cr", "Cr", "Cr", "Cr", "Cr", "Cr", "Cr", "Cr", "Cr", "Cr", "Cr", "Cr", "Cr", "Cr", "Cr", "Cr", "Cr", "Cr", "Cr", "Cr", "Cr", "Cr", "Cr", "Cr", "Cr", "Cr", "Cr"], "cartesian_positions_angstrom": [[-4.757, 0.779, -14.791], [-3.988, 3.468, -14.78], [-6.316, -4.62, -14.763], [-5.551, -1.925, -14.757], [-2.99, -2.74, -13.92], [-2.229, -0.019, -13.924], [-6.87, -0.013, -13.795], [-1.431, 2.691, -13.785], [-3.526, 1.897, -12.989], [-2.796, 4.619, -12.966], [-4.344, -0.784, -12.915], [-5.077, -3.5, -12.896], [-5.303, 1.068, -12.103], [-2.118, -1.64, -12.313], [-1.106, 0.931, -12.215], [-6.256, -1.702, -12.105], [-4.607, -2.731, -10.375], [-3.172, 0.015, -10.444], [-9.246, -0.052, -10.285], [-1.608, 2.688, -10.329], [-4.578, 2.69, -10.138], [-6.307, -0.021, -10.123], [-1.572, 0.878, -9.769], [-3.078, -1.766, -9.706], [-6.22, -1.829, -9.71], [-7.791, 0.915, -9.567], [-4.707, 0.885, -9.672], [-3.06, 3.576, -9.562], [-1.555, 0.892, -7.828], [-3.106, -1.774, -7.793], [-6.211, -1.814, -7.785], [-7.782, 0.91, -7.713], [-3.085, 3.587, -7.703], [-4.668, 0.889, -7.753], [-4.65, -2.668, -7.171], [-3.101, 0.013, -7.194], [-1.533, 2.668, -7.169], [-6.218, -0.016, -7.178], [-4.669, 2.689, -7.18], [-0.022, 0.007, -7.154], [-6.213, -0.009, -5.272], [-4.664, 2.688, -5.273], [-4.656, -2.678, -5.271], [-3.104, 0.004, -5.283], [-7.757, -2.701, -5.269], [-0.009, 0.006, -5.262], [-7.763, 0.901, -4.688], [-3.103, -1.788, -4.682], [-6.213, -1.796, -4.676], [-4.662, 0.894, -4.687], [-3.105, 3.583, -4.689], [-1.559, 0.893, -4.673], [-7.765, 0.897, -2.781], [-3.106, -1.793, -2.781], [-6.212, -1.793, -2.781], [-4.659, 0.897, -2.781], [-3.106, 3.586, -2.781], [-1.553, 0.897, -2.781], [-6.212, 0.0, -2.193], [-4.659, 2.69, -2.193], [-4.659, -2.69, -2.193], [-3.106, 0.0, -2.193], [-7.765, -2.69, -2.193], [0.0, 0.0, -2.193], [-6.212, 0.0, -0.294], [-4.659, 2.69, -0.294], [-4.659, -2.69, -0.294], [-3.106, 0.0, -0.294], [-7.765, -2.69, -0.294], [0.0, 0.0, -0.294], [-7.765, 0.897, 0.294], [-3.106, -1.793, 0.294], [-6.212, -1.793, 0.294], [-4.659, 0.897, 0.294], [-3.106, 3.586, 0.294], [-1.553, 0.897, 0.294], [-7.765, 0.897, 2.193], [-3.106, -1.793, 2.193], [-6.212, -1.793, 2.193], [-4.659, 0.897, 2.193], [-3.106, 3.586, 2.193], [-1.553, 0.897, 2.193], [-6.212, 0.0, 2.781], [-4.659, 2.69, 2.781], [-4.659, -2.69, 2.781], [-3.106, 0.0, 2.781], [-7.765, -2.69, 2.781], [0.0, 0.0, 2.781], [-6.212, 0.001, 4.675], [-4.654, 2.69, 4.683], [-4.66, -2.693, 4.686], [-3.107, 0.002, 4.677], [-7.77, -2.685, 4.678], [-0.001, -0.005, 4.688], [-7.764, 0.889, 5.271], [-3.102, -1.792, 5.26], [-6.218, -1.79, 5.259], [-4.661, 0.895, 5.27], [-3.106, 3.582, 5.294], [-1.557, 0.903, 5.261], [-3.094, -1.792, 7.155], [-1.556, 0.916, 7.153], [-6.222, -1.786, 7.154], [-7.761, 0.881, 7.176], [-4.667, 0.893, 7.17], [-3.106, 3.578, 7.217], [-4.662, -2.682, 7.684], [-0.024, 0.015, 7.745], [-3.102, 0.009, 7.744], [-6.2, -0.011, 7.785], [-4.67, 2.672, 7.78], [-7.743, -2.691, 7.795], [-4.647, -2.694, 9.543], [-0.066, 0.047, 9.64], [-3.082, -0.038, 9.627], [-6.21, -0.026, 9.718], [-4.701, 2.674, 9.701], [-7.704, -2.69, 9.732], [-7.775, 0.91, 10.091], [-3.098, 3.604, 10.101], [-3.145, -1.802, 10.195], [-6.13, -1.809, 10.32], [-1.627, 0.908, 10.347], [-4.642, 0.846, 10.342], [-4.366, -1.399, 11.82], [-3.421, 1.366, 11.915], [-5.007, -4.056, 11.909], [-2.942, 4.007, 11.938], [-0.968, 0.639, 12.455], [-6.432, -2.014, 12.583], [-4.885, 3.361, 12.733], [-5.569, 0.683, 12.658], [-7.773, -0.138, 13.544], [-3.106, -0.139, 13.524], [-3.909, -2.832, 13.537], [-2.304, 2.552, 13.572], [-5.243, -0.929, 14.413], [-4.459, 1.752, 14.437], [-6.003, -3.624, 14.441], [-3.689, 4.441, 14.482], [-7.314, -1.761, 15.35], [-1.873, 0.922, 15.335], [-6.532, 0.929, 15.354], [-2.664, -1.763, 15.376], [-3.194, 2.817, 16.259], [-3.962, 0.121, 16.249], [-8.627, 0.128, 16.24], [-4.747, -2.563, 16.239], [-5.285, 2.017, 17.153], [-6.058, -0.674, 17.134], [-1.4, -0.676, 17.152], [-6.834, -3.361, 17.132], [-7.378, 1.213, 18.049], [-8.153, -1.479, 18.036], [-3.5, -1.478, 18.062], [-2.721, 1.207, 18.047], [-0.154, 0.394, 18.937], [-4.047, 3.088, 18.965], [-5.588, -2.292, 18.939], [-4.817, 0.404, 18.969], [-2.256, -0.423, 19.852], [-6.126, 2.279, 19.868], [-1.484, 2.281, 19.814], [-6.905, -0.398, 19.832]]}}], "run_times": ["structure search with the learned potential PET-MAD, 8 runs (146 to 228 atoms): 802 to 1,285 s each on 16 vCPUs (AMD EPYC).", "r²SCAN relaxation in our DFT code, 3 runs (164 to 228 atoms): 221 to 459 s each on 16 vCPUs (AMD EPYC, Intel Xeon).", "r²SCAN single point in our DFT code (228 atoms): 5,706 s on 16 vCPUs (Intel Xeon).", "r²SCAN single point in our DFT code, 2 runs (164 to 171 atoms): 142 to 174 s each on 16 vCPUs (AMD EPYC)."]}